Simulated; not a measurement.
{"formula": "Ca3Th2ZrP6", "space_group": "C2/m", "property": "effective masses", "method": {"name": "r²SCAN without spin–orbit coupling or phonons, as the bare bands' conductivity masses, averaged over each edge's carriers at 300 K", "program": "The DFT code and BoltzTraP2 26.3.1", "known_error": "We have no test on the bands of thorium, whose masses depend strongly on the functional."}, "notes": ["A carrier's mass is the harmonic mean over directions.", "The distance to the next band is the least at one k-point, among the states within 0.1 eV of the edge.", "In reality an actinide's 5f bands are much changed by spin–orbit coupling and by correlation, which are left out, so the figures for any edge that is made of them are only a rough guide.", "Coordinates of k are in the reciprocal axes of the conventional cell."], "caution": "The crystal's structure or ground state is in some doubt; see the notes after the results.", "values": {"electron_mass_mₑ": 0.27, "electron_masses_by_direction_mₑ": {"along b": 0.23, "at 9° from [101]": 0.24, "at 9° from [10−1]": 0.34}, "electron_density_of_states_mass_mₑ": 0.57, "effective_density_of_conduction_states_at_300_K_per_cm3": 1.1e+19, "conduction_bottom_at": "zone-boundary point k = (0, 1, 0)", "distance_to_the_next_conduction_band_eV": 0.68, "hole_mass_mₑ": 0.47, "hole_masses_by_direction_mₑ": {"along a": 0.4, "along b": 0.4, "normal to the ab plane": 0.7}, "hole_density_of_states_mass_mₑ": 0.72, "effective_density_of_valence_states_at_300_K_per_cm3": 1.5e+19, "valence_top_at": "Γ", "distance_to_the_next_valence_band_eV": 0.0}, "structure": {"cell": {"a": 7.09, "b": 12.283, "c": 7.102, "beta": 109.5}, "sites": [["Ca", "2a", 0, 0, 0], ["Ca", "4g", 0, 0.3321, 0], ["Th", "4h", 0, 0.1665, 0.5], ["Zr", "2d", 0, 0.5, 0.5], ["P", "4i", 0.2605, 0, 0.7324], ["P", "8j", 0.2367, 0.3411, 0.7336]], "relaxed_in": "r²SCAN", "starting_structure": "a calculated one from the Alexandria database"}, "ground_state": {"method": "r²SCAN", "program": "dft", "energy_above_hull_meV_per_atom": 25, "magnetic_order": "none"}, "notes_on_the_results": {"notes": ["Two bands meet at the valence top, to within 5 meV.", "The remaining notes are on the crystal's structure and ground state.", "In r²SCAN, a gap as narrow as this crystal's is often half the real one, or less."]}, "run_times": {"this_property": ["r²SCAN single point with band energies, 6 runs (12 atoms, 100 k-points): from 10 s (bands at 258 k-points) to 32 s (bands at 320 k-points) on 16 vCPUs, summing to 2.1 min.", "BoltzTraP2, band interpolation and Boltzmann transport (12 atoms, 5 bands, 707 irreducible k-points): 30 s on 4 vCPUs (AMD EPYC).", "Together these used 35 vCPU-minutes."]}}